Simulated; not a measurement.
{"material": "amorphous SiO₂/largely crystalline HfO₂ with an oxide layer of 75% Dy and 25% Al", "family": "dipole layers between amorphous silica and largely crystalline hafnia", "design": {"dopant": "Dy", "codopant": "Al", "share": 25}, "added_cations_1e14_per_cm2": {"Al": 1.81, "Dy": 5.44}, "method": "Learned potentials made this structure. NEP89 quenched the two films, and PET-MAD relaxed them, and then, with every mass set to 25 u, melted the middle of the stack at 5000 K, held it at 3200 K for 4.5 ps, cooled it to 1400 K in 9 ps and then to 100 K, and relaxed it. r²SCAN in our DFT code at 500 eV (PAW, Γ point, dipole correction) then relaxed it for up to 12 steps, towards 0.12 eV/Å. Atoms tagged 0 stayed where the potentials put them, and those tagged 2 moved as one body. The undoped stacks' and crystalline oxides' values were calculated beforehand in our DFT code, with the same PAW files. A threshold shift is the vacuum step of a blank, which is the same stack with a layer of HfO₂, less this stack's. The learned potential is poor for open 4f shells, so it melted Y in place of Dy, and only the DFT relaxation tells the two apart. There Dy is trivalent, with its 4f electrons held in the core, so their levels are left out of the gap.", "check_against_measurements": "This method missed its check: for six elements, differences between mean shifts were 0.32 V off, where 0.25 was allowed and predicting no change gives 0.44. That supports a large change's direction, and not its size. The other quantities are unchecked. Measured with Al alone, in other stacks: +40 mV for each 10¹⁴/cm² (Suarez-Segovia et al., IEEE Electron Device Letters), and +0.12 V for 0.56 nm of its oxide (Zheng et al., IEEE Transactions on Electron Devices, 2022). Measured with Dy alone, in other stacks: about −0.25 V from a 1 nm cap, of which an unknown share reached the interface (Van Elshocht et al., Journal of Vacuum Science and Technology B 27, 209, 2009).", "limits": "There is no silicon channel, gate metal or fixed charge, and the layer was put at the interface by hand. The potentials have no explicit long-range electrostatics. PET-MAD's energies favour large dipoles more than r²SCAN's do, so it probably exaggerates differences between layers. The slab's free faces can set its gap. The melt's height is fixed by an assumed volume for each oxide, which the added thickness mostly repeats.", "note": "This is one small glass. Its step scatters from glass to glass by 0.6 to 1.2 V, depending on the layer, so only the mean of many is a prediction. A state's shares are as our DFT code divides it among the atoms, and another division would give other shares.", "caution": "Some of these results are doubtful; see the notes after them.", "zero_of_the_shifts": "The blank only adds HfO₂ to HfO₂, which should shift nothing, yet its vacuum step lies 0.26 ± 0.05 V from that of the stack with no layer, for an unknown cause. So the zero of these shifts is unsure by about that much, and those from the blank were mostly more negative than the measured ones.", "threshold_shift_of_all_cells_V": {"mean": -0.287, "standard_error": 0.082, "cells": 128, "mean_from_the_stack_with_no_layer": -0.023}, "r2SCAN": {"vacuum_step_hafnia_less_silica_eV": -0.37, "slab_gap_eV": 4.385, "highest_filled_state_shares": {"O": 0.96, "Si": 0.0, "Hf": 0.04, "Al": 0.0, "Dy": 0.0}, "lowest_empty_state_shares": {"O": 0.64, "Si": 0.12, "Hf": 0.07, "Al": 0.01, "Dy": 0.16}, "threshold_shift_V": -1.275, "largest_force_left_eV_per_angstrom": 0.244, "dopants": {"Al": {"effective_coordination_number": 4.79, "oxygen_bond_angstrom": 1.839, "share_of_its_oxygens_on_Si": 0.4, "share_of_its_oxygens_on_Hf": 0.7}, "Dy": {"effective_coordination_number": 5.33, "oxygen_bond_angstrom": 2.276, "share_of_its_oxygens_on_Si": 0.42, "share_of_its_oxygens_on_Hf": 0.58}}, "Si_O_Si_bridges": 44, "oxygens_on_one_Si": 9, "O_O_bonds": 0}, "structure_from_the_learned_potentials": {"cell_angstrom": [10.5, 10.5, 29.0], "elements": "O O O O O O Si Si Si O O O Si O Si Si Si Si O O O O O Si O O O Si O O Si O O O Si O O O Si O O Si O O O O O Si Si O Si O O O O O Si O O Si O Si O Si Si Si O O Si O O O O Hf Hf O Hf Hf O O Hf O O O Hf O O O O O O O Hf O Hf O O O O O Hf Hf O O O Hf Hf Hf O Hf O Hf O O O Hf O Hf O O O O O Hf O O O O O Hf O O Hf O Hf O O O Hf O O Hf Hf O O Al O O O O O O Al O Dy Dy Dy Dy O O O Dy O Dy", "tags": "11001100000011010001100001110101101101101100000100001011100001010101011112222112122221212122212121222122211211112112121221211112221211111111221211111111111111111111", "positions_angstrom": [[3.835, 5.394, 13.557], [0.746, 9.617, 12.664], [2.245, 6.961, 6.06], [9.739, 0.756, 5.273], [1.014, 1.366, 11.185], [7.191, 10.032, 10.087], [4.377, 3.445, 6.841], [8.325, 4.834, 6.622], [2.793, 5.748, 6.988], [3.972, 4.904, 6.209], [1.731, 2.239, 8.912], [9.006, 8.667, 5.601], [6.302, 9.557, 13.677], [5.536, 8.654, 12.539], [6.05, 4.673, 8.85], [7.779, 0.371, 11.313], [5.438, 9.182, 6.678], [8.047, 7.608, 6.398], [8.058, 1.578, 7.044], [4.702, 3.24, 12.301], [3.846, 7.805, 10.62], [2.16, 9.079, 7.811], [0.265, 2.458, 6.85], [9.608, 6.411, 8.633], [4.755, 3.789, 8.402], [7.154, 3.955, 9.755], [10.15, 8.672, 15.07], [0.409, 10.368, 11.253], [3.973, 8.956, 6.002], [8.864, 4.045, 11.71], [6.451, 1.424, 6.922], [9.562, 2.48, 9.72], [2.222, 7.646, 13.987], [10.213, 9.863, 7.48], [10.108, 5.074, 11.418], [0.76, 4.104, 10.71], [1.187, 9.284, 5.403], [5.525, 6.006, 9.584], [3.528, 4.367, 12.343], [9.506, 5.06, 7.734], [9.583, 6.081, 10.216], [2.06, 9.182, 13.588], [5.422, 9.258, 8.321], [1.712, 4.614, 7.46], [3.032, 2.526, 6.728], [6.487, 8.022, 6.271], [5.645, 2.652, 6.21], [3.946, 6.347, 9.853], [9.346, 2.083, 6.184], [3.34, 6.514, 8.301], [2.411, 8.58, 6.275], [6.914, 4.845, 7.468], [7.271, 0.09, 12.808], [8.411, 7.38, 8.007], [3.212, 9.732, 12.516], [0.679, 9.497, 9.952], [0.664, 2.594, 10.13], [0.404, 7.352, 8.404], [8.251, 6.157, 5.685], [1.647, 2.975, 7.482], [6.047, 0.08, 6.118], [4.339, 9.042, 11.516], [5.942, 1.275, 8.455], [8.267, 3.133, 10.528], [10.173, 9.781, 5.859], [5.788, 10.419, 9.344], [8.738, 3.546, 5.7], [4.71, 10.354, 10.584], [0.667, 8.96, 8.424], [7.443, 1.904, 11.129], [1.977, 10.035, 14.952], [10.431, 5.781, 12.805], [9.381, 4.513, 15.673], [2.054, 4.491, 22.194], [9.051, 4.485, 22.2], [0.302, 0.35, 21.903], [0.308, 7.074, 23.296], [7.208, 8.284, 19.603], [5.544, 9.697, 20.053], [7.305, 5.6, 21.916], [9.012, 0.401, 18.381], [7.305, 0.351, 21.91], [5.557, 5.931, 23.727], [0.287, 3.071, 21.712], [3.804, 1.822, 23.295], [7.818, 4.166, 17.778], [2.052, 0.682, 23.713], [3.621, 4.425, 17.838], [5.551, 3.119, 23.68], [1.952, 9.602, 20.094], [2.062, 8.374, 23.659], [3.821, 8.324, 21.707], [0.299, 1.823, 23.295], [1.577, 7.014, 19.041], [3.812, 7.076, 23.295], [7.352, 1.614, 18.135], [9.058, 8.372, 23.673], [0.185, 9.524, 17.895], [2.058, 5.935, 23.719], [2.046, 3.121, 23.662], [5.558, 9.736, 22.191], [0.327, 8.358, 19.649], [9.054, 0.676, 23.72], [3.807, 0.351, 21.901], [5.562, 8.373, 23.67], [7.517, 3.121, 19.562], [3.678, 10.498, 19.438], [5.557, 4.486, 22.203], [9.798, 2.03, 14.673], [3.729, 3.254, 19.504], [2.016, 4.314, 20.031], [4.721, 7.743, 17.217], [5.549, 0.676, 23.718], [0.297, 4.463, 18.052], [5.871, 7.152, 18.705], [7.302, 1.822, 23.302], [9.192, 1.745, 19.91], [9.053, 9.736, 22.193], [4.579, 1.615, 18.546], [9.06, 5.929, 23.724], [3.812, 3.072, 21.714], [2.143, 5.062, 15.622], [3.809, 5.598, 21.91], [1.142, 8.653, 16.381], [10.006, 2.006, 17.529], [5.639, 3.915, 20.013], [2.729, 7.369, 16.598], [9.045, 3.12, 23.678], [7.3, 3.069, 21.717], [2.056, 9.74, 22.187], [9.065, 9.579, 20.078], [0.304, 5.597, 21.91], [1.89, 5.591, 17.71], [2.16, 1.799, 19.47], [0.368, 2.942, 19.515], [9.095, 4.311, 20.051], [2.246, 3.41, 12.824], [8.997, 7.122, 19.232], [8.503, 2.742, 16.245], [8.191, 0.198, 16.061], [0.302, 8.322, 21.71], [7.31, 7.076, 23.302], [9.1, 5.72, 17.767], [7.311, 8.321, 21.712], [3.366, 5.23, 10.899], [7.657, 8.748, 16.24], [3.785, 9.542, 17.756], [7.533, 8.732, 14.366], [6.44, 2.671, 15.798], [3.301, 2.456, 15.174], [9.331, 0.037, 11.533], [5.318, 0.128, 14.388], [3.15, 6.382, 14.874], [8.165, 7.026, 16.432], [9.598, 6.509, 14.738], [5.792, 0.692, 16.761], [4.655, 4.046, 15.862], [3.895, 1.579, 13.337], [0.265, 6.728, 16.703], [7.653, 9.336, 17.989], [5.882, 8.942, 16.25], [9.293, 10.49, 14.194], [4.746, 6.268, 15.795], [1.19, 3.319, 14.726]]}, "structure_after_r2SCAN": {"cell_angstrom": [10.5, 10.5, 29.0], "elements": "O O O O O O Si Si Si O O O Si O Si Si Si Si O O O O O Si O O O Si O O Si O O O Si O O O Si O O Si O O O O O Si Si O Si O O O O O Si O O Si O Si O Si Si Si O O Si O O O O Hf Hf O Hf Hf O O Hf O O O Hf O O O O O O O Hf O Hf O O O O O Hf Hf O O O Hf Hf Hf O Hf O Hf O O O Hf O Hf O O O O O Hf O O O O O Hf O O Hf O Hf O O O Hf O O Hf Hf O O Al O O O O O O Al O Dy Dy Dy Dy O O O Dy O Dy", "tags": "11001100000011010001100001110101101101101100000100001011100001010101011112222112122221212122212121222122211211112112121221211112221211111111221211111111111111111111", "positions_angstrom": [[3.955, 5.243, 13.395], [0.777, 9.641, 12.598], [2.245, 6.961, 6.06], [9.739, 0.756, 5.273], [1.028, 1.393, 11.163], [7.297, 10.036, 9.977], [4.377, 3.445, 6.841], [8.325, 4.834, 6.622], [2.793, 5.748, 6.988], [3.972, 4.904, 6.209], [1.731, 2.239, 8.912], [9.006, 8.667, 5.601], [6.312, 9.452, 13.79], [5.483, 8.56, 12.648], [6.05, 4.673, 8.85], [7.774, 0.329, 11.288], [5.438, 9.182, 6.678], [8.047, 7.608, 6.398], [8.058, 1.578, 7.044], [4.622, 3.132, 11.98], [3.918, 7.833, 10.58], [2.16, 9.079, 7.811], [0.265, 2.458, 6.85], [9.608, 6.411, 8.633], [4.755, 3.789, 8.402], [7.145, 3.925, 9.744], [10.233, 8.748, 14.902], [0.426, 10.398, 11.207], [3.973, 8.956, 6.002], [8.879, 4.03, 11.671], [6.451, 1.424, 6.922], [9.541, 2.438, 9.701], [2.363, 7.577, 13.586], [10.213, 9.863, 7.48], [10.105, 5.072, 11.351], [0.72, 4.144, 10.555], [1.187, 9.284, 5.403], [5.552, 6.021, 9.562], [3.521, 4.305, 12.146], [9.506, 5.06, 7.734], [9.523, 6.111, 10.208], [2.121, 9.133, 13.441], [5.422, 9.258, 8.321], [1.712, 4.614, 7.46], [3.032, 2.526, 6.728], [6.487, 8.022, 6.271], [5.645, 2.652, 6.21], [3.976, 6.382, 9.822], [9.346, 2.083, 6.184], [3.34, 6.514, 8.301], [2.411, 8.58, 6.275], [6.914, 4.845, 7.468], [7.27, -0.058, 12.734], [8.411, 7.38, 8.007], [3.215, 9.784, 12.372], [0.7, 9.504, 9.93], [0.643, 2.598, 10.1], [0.404, 7.352, 8.404], [8.251, 6.157, 5.685], [1.647, 2.975, 7.482], [6.047, 0.08, 6.118], [4.415, 9.027, 11.53], [5.942, 1.275, 8.455], [8.25, 3.094, 10.524], [10.173, 9.781, 5.859], [5.851, 10.408, 9.332], [8.738, 3.546, 5.7], [4.86, 10.335, 10.626], [0.667, 8.96, 8.424], [7.43, 1.874, 11.149], [2.126, 9.886, 14.848], [10.516, 5.75, 12.718], [9.383, 4.626, 15.316], [2.084, 4.709, 21.798], [9.082, 4.702, 21.804], [0.333, 0.567, 21.507], [0.338, 7.292, 22.9], [7.226, 8.385, 19.242], [5.596, 9.851, 19.692], [7.336, 5.818, 21.52], [8.96, 0.572, 18.009], [7.336, 0.568, 21.513], [5.587, 6.148, 23.331], [0.317, 3.289, 21.316], [3.834, 2.039, 22.899], [7.826, 4.307, 17.398], [2.083, 0.899, 23.316], [3.731, 4.554, 17.483], [5.581, 3.337, 23.284], [2.001, 9.784, 19.68], [2.093, 8.592, 23.263], [3.852, 8.541, 21.311], [0.329, 2.04, 22.898], [1.498, 7.369, 18.395], [3.843, 7.294, 22.899], [7.318, 1.768, 17.792], [9.088, 8.589, 23.276], [0.109, 9.711, 17.55], [2.089, 6.152, 23.322], [2.076, 3.339, 23.266], [5.588, 9.954, 21.795], [0.297, 8.608, 19.288], [9.084, 0.894, 23.324], [3.837, 0.568, 21.505], [5.593, 8.59, 23.274], [7.522, 3.295, 19.17], [3.784, 10.578, 19.04], [5.587, 4.703, 21.807], [9.794, 2.103, 14.358], [3.769, 3.4, 19.129], [2.075, 4.574, 19.588], [4.867, 7.817, 16.746], [5.579, 0.894, 23.322], [0.367, 4.534, 17.665], [5.881, 7.275, 18.326], [7.332, 2.04, 22.906], [9.198, 1.936, 19.537], [9.084, 9.953, 21.797], [4.584, 1.736, 18.201], [9.091, 6.147, 23.328], [3.842, 3.29, 21.318], [2.244, 5.108, 15.385], [3.84, 5.816, 21.514], [1.169, 8.6, 16.253], [9.98, 2.135, 17.15], [5.666, 4.088, 19.628], [2.883, 7.406, 16.26], [9.075, 3.337, 23.282], [7.33, 3.287, 21.321], [2.086, 9.958, 21.791], [9.031, 9.771, 19.685], [0.334, 5.815, 21.514], [1.976, 5.667, 17.404], [2.141, 2.014, 19.094], [0.403, 3.066, 19.136], [9.097, 4.554, 19.614], [2.182, 3.462, 12.605], [9.039, 7.307, 18.92], [8.51, 2.899, 15.849], [8.19, 0.237, 15.756], [0.332, 8.54, 21.314], [7.34, 7.294, 22.906], [9.175, 5.79, 17.534], [7.342, 8.538, 21.316], [3.335, 5.259, 10.789], [7.804, 8.83, 15.96], [4.074, 9.658, 17.344], [7.806, 8.629, 14.1], [6.466, 2.751, 15.432], [3.265, 2.492, 14.919], [9.354, 0.073, 11.476], [5.361, 0.286, 14.158], [3.236, 6.395, 14.579], [8.185, 7.121, 16.287], [9.466, 6.686, 14.462], [5.828, 0.785, 16.413], [4.672, 4.09, 15.475], [3.86, 1.528, 13.138], [0.296, 6.713, 16.308], [7.463, 9.501, 17.625], [5.994, 8.952, 15.506], [9.362, 10.512, 13.944], [4.886, 6.327, 15.417], [1.137, 3.455, 14.482]]}, "notes_on_the_results": {"known_limit": "Where our DFT code holds a lanthanide's 4f shell in the core, it uses pslibrary's PAW files with an added f projector. That projector was set by agreement with VASP, so a repeat in VASP isn't wholly independent. "}, "run_times": ["melt and quench of 2 cells with the learned potential PET-MAD, 64 runs (164 atoms): 2,226 to 5,604 s each on 4 vCPUs (AMD EPYC, Intel Xeon).", "r²SCAN relaxation in our DFT code, 128 runs (164 atoms): 126 to 999 s each on 16 vCPUs (AMD EPYC, Intel Xeon).", "HSE06 single point in our DFT code, 4 runs (164 atoms): 630 to 1,630 s each on 16 vCPUs (AMD EPYC, Intel Xeon)."]}